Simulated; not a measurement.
{"formula": "K2Zr(NH2)6", "space_group": "R-3c", "property": "orbital make-up of the electronic states", "method": {"name": "r²SCAN, with Löwdin's projections of the states", "program": "our DFT code", "known_error": "In our tests on 61 crystals, our DFT code and VASP agreed within 0.05 eV on a centre and 1 point on a share nine times in ten, but another choice of orbitals often changes a share by 10 to 60% of itself, and typically moves a centre by 0.1 eV, or by 0.3 for an early metal's d and 0.7 for a metal's p."}, "notes": ["Our DFT code projects the states on free atoms' orbitals, made orthogonal by Löwdin's method, and our own script averages over energy, so counts and shares are approximate.", "A shell's centre is the mean energy of the middle 80% of its filled states, over all its element's atoms, and its marks are the means around their 10% and 90% points. Its count includes its share of the bonds, so a formally empty shell has one too.", "What a shell has below the lowest energy that is counted, as in the 2s bands of N, O and F, is left out, so its count can be short.", "Energies are from the valence-band top, and states are counted down to −12 eV, or −17 for K 3p. A shell may have gaps between its marks, so its centre is a mean and needn't be a level. Weight in a distant band can pull a mark far out, and the centre too.", "The shares of the highest filled and the lowest empty state are means over any states that are degenerate with them. Those within 0.3 eV can differ, since a flatter band nearby can outweigh that state.", "The rest of the states lies in shells that aren't named, such as most elements' outer s, or in no orbital, as between the atoms. At the lowest empty state it is so large that the named shells are a poor description. Most metals' empty p shells aren't projected on, so their neighbours' counts and shares take in part of that weight.", "The remaining notes are on the crystal's structure and ground state.", "The gap in r²SCAN is typically 20 to 30% too narrow, by our tests."], "structure": {"cell": {"a": 6.521, "c": 32.473}, "sites": [["K", "12c", 0, 0, 0.1312], ["Zr", "6a", 0, 0, 0.25], ["N", "36f", 0.0198, 0.4677, 0.377], ["H", "36f", 0.0155, 0.2142, 0.0504], ["H", "36f", 0.0214, 0.4538, 0.6461]], "relaxed_in": "r²SCAN", "starting_structure": "a calculated one from the Materials Project"}, "values": {"filled_shells": {"K 3p": {"electrons_per_atom": 6.0, "centre_eV": -13.11, "lower_mark_eV": -13.2, "upper_mark_eV": -13.1}, "Zr 4d": {"electrons_per_atom": 2.0, "centre_eV": -2.93, "lower_mark_eV": -5.1, "upper_mark_eV": -1.0}, "N 2p": {"electrons_per_atom": 4.4, "centre_eV": -3.06, "lower_mark_eV": -6.5, "upper_mark_eV": -0.4}, "H 1s": {"electrons_per_atom": 0.4, "centre_eV": -6.0, "lower_mark_eV": -6.7, "upper_mark_eV": -3.4}}, "shares_within_0.3_eV_of_the_valence_band_top_percent": {"N 2p": 96, "the rest": 3}, "shares_within_0.3_eV_of_the_conduction_band_bottom_percent": {"Zr 4d": 66, "H 1s": 12, "N 2p": 7, "the rest": 14}, "shares_of_the_highest_filled_state_percent": {"N 2p": 97, "the rest": 2}, "shares_of_the_lowest_empty_state_percent": {"Zr 4d": 40, "H 1s": 14, "N 2p": 4, "the rest": 42}}, "ground_state": {"method": "r²SCAN", "program": "our DFT code", "energy_above_hull_meV_per_atom": 0, "magnetic_order": "none"}, "notes_on_the_results": {"notes": ["The highest energy at which K 3p holds most of the states is −13.00 eV, and the next band begins 6.20 eV above that."]}, "run_times": {"this_property": ["Our DFT code, r²SCAN single point with density of states (42 atoms, 5×5×5 k-mesh, 10×10×10 k-mesh for the density of states): 43 s on 16 vCPUs (AMD EPYC)."]}}